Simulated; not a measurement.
{"formula": "Bi6SiTe10", "space_group": "R-3m", "property": "band gap", "method": {"name": "HSE06, without phonons or spin–orbit coupling, but for the values that name the coupling", "program": "dft", "known_error": "In our tests on 56 compounds of Tl, Pb or Bi, HSE06 without spin–orbit coupling missed the measured gap by 0.5 eV on average, and was usually too wide."}, "notes": ["The change that spin–orbit coupling makes to the gap is from HSE06 made self-consistent with it.", "In our tests on 16 gaps under 4 eV, HSE06 with the coupling was 0.2 eV narrower than measured on average, and it can be 1 eV narrower in an ionic crystal.", "Coordinates of k are in the reciprocal axes of the conventional cell."], "caution": "Some of these results are doubtful; see the notes after them.", "structure": {"cell": {"a": 4.353, "c": 104.715}, "sites": [["Bi", "6c", 0, 0, 0.2368], ["Bi", "6c", 0, 0, 0.2984], ["Bi", "6c", 0, 0, 0.4692], ["Si", "3a", 0, 0, 0], ["Te", "6c", 0, 0, 0.0515], ["Te", "6c", 0, 0, 0.1162], ["Te", "6c", 0, 0, 0.181], ["Te", "6c", 0, 0, 0.3482], ["Te", "6c", 0, 0, 0.4133]], "relaxed_in": "r²SCAN+rVV10", "starting_structure": "a guess, made by putting other elements into another crystal's structure, and relaxing or resizing it with learned potentials"}, "values": {"band_gap_eV": 0.91, "gap_type": "direct", "valence_top_at": "zone-boundary point k = (0, 0, 1.5)", "conduction_bottom_at": "zone-boundary point k = (0, 0, 1.5)", "least_direct_gap_eV": 0.91, "band_gap_with_spin_orbit_eV": 0.0}, "ground_state": {"method": "r²SCAN+rVV10", "program": "dft", "energy_above_hull_meV_per_atom": 53, "band_gap_eV": 0.74, "band_gap_with_spin_orbit_eV": 0.0, "magnetic_order": "none"}, "notes_on_the_results": {"notes": ["With the coupling, any gap is under 0.05 eV."]}, "run_times": {"this_property": ["HSE06 single point with band energies (17 atoms, 49 k-points, bands at 6 k-points): 54 s on 32 vCPUs (AMD EPYC).", "HSE06 single point with band energies (17 atoms, 16 k-points, bands at 5 k-points): 35 s on 16 vCPUs (AMD EPYC).", "HSE06+SOC single point with band energies (17 atoms, 16 k-points, bands at 1 k-point): 20 min on 8 vCPUs (AMD EPYC).", "Together these used 3.2 vCPU-hours."]}}